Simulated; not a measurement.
{"formula": "PdAu6In2", "space_group": "C2/m", "property": "electric field gradients and quadrupole couplings", "method": {"name": "r²SCAN", "program": "our DFT code", "known_error": "These runs use's own PAW data, which differ from the ground state's."}, "notes": ["The gradients are for atoms at rest. Vzz is the tensor's principal value of largest size. A coupling is the size of eQVzz/h, for the isotope's tabulated quadrupole moment Q (Stone, IAEA, INDC(NDS)-0833, 2021). A site's number counts its element's sites in the structure's order.", "Spin–orbit coupling is left out, which can move the gradients at and beside Au and In. In our tests it moved some heavy elements' by next to nothing, and Bi's in Bi₂Se₃ by over half."], "caution": "Some of these results are doubtful; see the notes after them.", "structure": {"cell": {"a": 12.855, "b": 4.035, "c": 6.559, "beta": 108.39}, "sites": [["Pd", "2a", 0, 0, 0], ["Au", "4i", 0.1055, 0, 0.6656], ["Au", "4i", 0.2216, 0, 0.3342], ["Au", "4i", 0.3305, 0, 0.0006], ["In", "4i", 0.4423, 0, 0.6866]], "relaxed_in": "r²SCAN", "starting_structure": "a calculated one from the Alexandria database"}, "values": {"sites": {"Pd": {"Vzz_1e21_V_per_m2": -5.45, "asymmetry": 0.03, "isotope": "105Pd", "quadrupole_coupling_size_MHz": 86.9, "highest_NQR_line_MHz": 26.1}, "Au1": {"Vzz_1e21_V_per_m2": 7.68, "asymmetry": 0.23, "Vzz_axis": "along b", "isotope": "197Au", "quadrupole_coupling_size_MHz": 102, "highest_NQR_line_MHz": 51.2}, "Au2": {"Vzz_1e21_V_per_m2": -6.13, "asymmetry": 0.45, "Vzz_axis": "at 45° to its shortest bond (to Au)", "isotope": "197Au", "quadrupole_coupling_size_MHz": 81.1, "highest_NQR_line_MHz": 41.9}, "Au3": {"Vzz_1e21_V_per_m2": -4.57, "asymmetry": 0.81, "Vzz_axis": "along b", "isotope": "197Au", "quadrupole_coupling_size_MHz": 60.5, "highest_NQR_line_MHz": 33.3}, "In": {"Vzz_1e21_V_per_m2": -2.0, "asymmetry": 0.41, "isotope": "115In", "quadrupole_coupling_size_MHz": 37.3, "highest_NQR_line_MHz": 6.14}}}, "ground_state": {"method": "r²SCAN", "program": "our DFT code", "energy_above_hull_meV_per_atom": 15, "magnetic_order": "none"}, "notes_on_the_results": {"notes": ["At Au2, a coarser mesh of k-points changes the gradient by 5%.", "By Löwdin's projections in our DFT code, Au1's d orbitals hold 9.71 electrons, and dxy + dx²−y² − (dxz + dyz)/2 − dz² is +0.02, with z along the axis of Vzz; Au2's d orbitals hold 9.73 electrons, and dxy + dx²−y² − (dxz + dyz)/2 − dz² is −0.01, with z along the axis of Vzz; Au3's d orbitals hold 9.74 electrons, and dxy + dx²−y² − (dxz + dyz)/2 − dz² is −0.01, with z along the axis of Vzz. These counts move charge from anions to cations, so they compare only between sites with like neighbours, and to about 0.03 electron. A positive imbalance makes Vzz more positive, but uneven p orbitals, which aren't counted, often outweigh it.", "The gradient at Pd is what is left of large parts that cancel. In our repeats of gradients over 0.3 × 10²¹ V/m² that passed our other checks, our DFT code's and VASP's sizes differed by over a quarter at 3 of 36 sites of Pd.", "The gradient at Au1, Au2 and Au3 is less sure than the known error says. Those of linear gold(I) were 11 to 38% too small, and those of square-planar gold(III) up to 1.9 mm/s off, most of all where the measured one is near zero.", "At Pd and In, a coarser mesh of k-points may change the gradient by up to a quarter, or by 0.04 × 10²¹ V/m² where it is small.", "Where the asymmetry is near 1, Vzz's sign and axis say little.", "The remaining notes are on the crystal's structure and ground state.", "Another structure of this formula, one from Alexandria in space group C2/m too but with its atoms arranged differently, lies 11 meV per atom below the crystal."]}, "run_times": {"this_property": ["Our DFT code, r²SCAN single point with electric field gradients (9 atoms, 2,640 k-points): 90 s on 16 vCPUs (Intel Xeon).", "Our DFT code, r²SCAN single point with electric field gradients on a coarser k-mesh as a check (9 atoms, 1,250 k-points): 2.6 min on 4 vCPUs (Intel Xeon).", "Our DFT code, r²SCAN single point (9 atoms, 560 k-points): 11 s on 16 vCPUs (AMD EPYC).", "Together these used 38 vCPU-minutes."]}}